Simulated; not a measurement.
{"formula": "CsGdMgS3", "space_group": "Cmcm", "property": "Bader charges", "method": {"name": "r²SCAN+rVV10, with Bader's analysis of the density", "program": "our DFT code", "known_error": "In our tests on over 100 crystals, our DFT code's and VASP's mean charges of an element differed by 0.01 e in the median, and by about 0.3 e at most, in perchlorates, where our DFT code's match a calculation with all the electrons."}, "notes": ["Sites are numbered by element in the order of the structure's list, and are given only where an element's atoms differ by 0.05 e or more.", "A Bader charge is not an oxidation state: in a salt it's usually smaller, and in an alloy it also counts how the atoms share the space.", "Our own script averages the atoms' charges, and gives any maximum of the density on a bond between two like atoms of a non-metal or metalloid to those atoms.", "The remaining notes are on the crystal's structure and ground state.", "The gap in r²SCAN+rVV10 is typically 20 to 30% too narrow, by our tests.", "r²SCAN+rVV10 can choose the wrong magnetic order, or give one to a crystal that really has none."], "structure": {"cell": {"a": 4.123, "b": 15.237, "c": 10.847}, "sites": [["Cs", "4c", 0, 0.2632, 0.25], ["Gd", "4a", 0, 0, 0], ["Mg", "4c", 0, 0.5415, 0.25], ["S", "4c", 0, 0.9519, 0.25], ["S", "8f", 0, 0.3838, 0.5557]], "relaxed_in": "r²SCAN+rVV10", "starting_structure": "a calculated one from the Open Quantum Materials Database"}, "values": {"mean_charges_e": {"Cs": 0.83, "Gd": 1.93, "Mg": 1.66, "S": -1.47}, "charges_of_unlike_sites_e": {"S1": -1.52, "S2": -1.44}, "mean_basin_volumes_Å3": {"Cs": 38.1, "Gd": 16.8, "Mg": 6.0, "S": 36.5}}, "ground_state": {"method": "r²SCAN+rVV10", "program": "our DFT code", "energy_above_hull_meV_per_atom": 42, "magnetic_order": "antiferromagnetic"}, "run_times": {"this_property": ["Our DFT code, r²SCAN+rVV10 single point with Bader charges (24 atoms, 72 k-points, spin-polarised): 77 s on 16 vCPUs (Intel Xeon)."]}}